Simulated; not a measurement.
{"formula": "PrHBr2", "space_group": "R3m", "property": "refractive index and optical absorption", "method": {"name": "r²SCAN+rVV10 by independent particles, moved to HSE06's gap, without excitons, local fields, phonons or spin–orbit coupling", "program": "our DFT code", "known_error": "We have no test with 4f electrons held in the core, and in our tests on 54 other crystals with direct gaps over 1.2 eV, it missed the refractive index measured below the gap by 3% on average."}, "notes": ["Local fields would lower the index and the absorption most for light polarised perpendicular to its layers. In our tests on four layered semiconductors, that index less the one within the layers was 0.2 to 0.6 too high, so a large birefringence may be half the real one, and a small one many times too small or of the wrong sign. The 4f electrons of Pr are held in the core, so every transition from or to them is missing, and the real crystal can absorb light below these onsets.", "The onsets rest on HSE06's gap, which is too narrow in such halides, and leave out excitons, which lower a real edge and so take back part of that error. In our tests on five, that gap lay from 1.5 eV under the measured edge of absorption to 0.3 above it.", "Coordinates of k are in the reciprocal axes of the conventional cell.", "The remaining notes are on the crystal's structure and ground state.", "Pr is calculated as trivalent, with its 4f electrons held in the core, so their moment and levels are left out. Its PAW file is pslibrary's, regenerated with an added f projector that was set by agreement with VASP.", "The gap in r²SCAN+rVV10 is usually too narrow, but the 4f levels that are left out, above all Pr's and Tb's, can really lie inside a wide gap, and make the real one narrower still."], "structure": {"cell": {"a": 4.019, "c": 21.088}, "sites": [["Pr", "3a", 0, 0, 0], ["H", "3a", 0, 0, 0.3333], ["Br", "3a", 0, 0, 0.5738], ["Br", "3a", 0, 0, 0.7595]], "relaxed_in": "r²SCAN+rVV10", "starting_structure": "a calculated one from the Alexandria database"}, "values": {"refractive_index_at_long_wavelengths": 2.07, "electronic_permittivity": 4.29, "refractive_index_at_589_nm": 2.14, "refractive_index_at_589_nm_by_polarisation": {"across c": 2.17, "along c": 2.06}, "birefringence_at_long_wavelengths": 0.097, "birefringence_at_589_nm": 0.115, "abbe_number": 23, "onset_of_direct_absorption_at_1_per_μm_eV": 4.62, "onset_above_band_gap_eV": 0.0, "onset_of_direct_absorption_at_10_per_μm_eV": 4.78, "direct_absorption_at_589_nm_per_μm": 0, "efficiency_of_an_ideal_solar_cell_0.5_μm_thick_by_direct_absorption_percent": 0.0}, "ground_state": {"method": "r²SCAN+rVV10", "program": "our DFT code", "energy_above_hull_meV_per_atom": 0, "magnetic_order_without_4f_moments": "none"}, "notes_on_the_results": {"notes": ["Every transition is moved up by 0.54 eV, which makes the least direct gap 4.62 eV, as in HSE06. That is also its band gap.", "The transition across r²SCAN+rVV10's least direct gap, at the zone-boundary point k = (0, 0, 1.5), is allowed: its Kane energy 2|p|²/m is 7.01 eV, as a mean over polarisations (11 across c and 0.00 along c). That is summed over the 3 transitions within about 0.03 eV of the lowest.", "Some polarisation reaches 1 per μm at 4.62 eV, and at 4.84 eV all of them do, a spread of 0.22 eV. By axis, it is first reached at 4.62 eV across c and 4.84 eV along c.", "Up to 12 eV, the mean ε₂, smoothed by 0.1 eV, has 5 peaks, of which the lowest in energy and the most prominent are 2.9 at 5.0 eV, 7.2 at 6.3 eV, 8.9 at 7.6 eV and 4.2 at 11.5 eV."]}, "run_times": {"this_property": ["Our DFT code, HSE06 single point with band energies (4 atoms, 50 k-points, bands at 3 k-points): 14 s on 16 vCPUs (Intel Xeon).", "Our DFT code, r²SCAN+rVV10 single point with independent-particle optics (4 atoms, 196 k-points, 37 bands, k·p interpolation between the k-points): 23 s on 4 vCPUs (Intel Xeon).", "Our DFT code, r²SCAN+rVV10 single point with independent-particle optics (4 atoms, 196 k-points, 1 k-point for the optics, 15 empty bands): 18 s on 4 vCPUs (Intel Xeon).", "Together these used 6.5 vCPU-minutes."]}}